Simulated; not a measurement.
{"formula": "Cs4Mn3F10", "space_group": "I4/mmm", "property": "magnetic ground state among collinear orders", "method": {"name": "r²SCAN+U (U = 1.7 eV on Mn)", "program": "dft", "known_error": "On oxides and halides with a U in our tests, it told rightly whether a magnet has a net moment or is an antiferromagnet in 158 of 184, missed measured ordered moments by 0.3 μB on average, and gave an order to 10 of 11 that really have none. Its competing phases and elements may have used any of our builds. Put on one zero, their energies agreed within 0.13 meV per atom in nine of ten, but about one magnetic run in fifty ended in another state."}, "notes": ["The moments are spins alone, and a site's is that within a sphere whose radius is about 0.4 of its atom's shortest bond.", "A label such as Mn1 counts that element's sites, in the structure's order.", "In our tests on five chlorides and bromides, the gap in r²SCAN with a U was up to 1.5 eV too narrow. We have tested no fluoride, whose gap may be several eV too narrow."], "caution": "Some of these results are doubtful; see the notes after them.", "values": {"magnetic_order": "antiferromagnetic", "kind_of_order_is_decided_in_this_method": true, "net_moment_μB_per_formula_unit": 0.0, "site_moments_μB": {"Mn1": [4.3, -4.3], "Mn2": [4.23, -4.23], "F3": [0.03, -0.03]}, "list_of_orders": [{"order": "the ground state's order (spins opposed in all of the Mn1–Mn2 pairs at 4.33 Å, all of the Mn1–Mn1 pairs at 4.34 Å, all of the Mn2–Mn2 pairs at 4.34 Å and half at 7.97 Å)", "energy_meV_per_magnetic_atom": -19.7}, {"order": "spins opposed in none of the Mn1–Mn2 pairs at 4.33 Å, all of the Mn1–Mn1 pairs at 4.34 Å, all of the Mn2–Mn2 pairs at 4.34 Å and half at 7.97 Å", "energy_meV_per_magnetic_atom": -15.8}, {"order": "spins opposed in all of the Mn1–Mn2 pairs at 4.33 Å, half of the Mn1–Mn1 pairs at 4.34 Å, half of the Mn2–Mn2 pairs at 4.34 Å and half at 7.97 Å", "energy_meV_per_magnetic_atom": -12.6}, {"order": "parallel spins", "energy_meV_per_magnetic_atom": 0}]}, "structure": {"cell": {"a": 4.336, "c": 32.035}, "sites": [["Cs", "4e", 0, 0, 0.2966], ["Cs", "4e", 0, 0, 0.4323], ["Mn", "2a", 0, 0, 0], ["Mn", "4e", 0, 0, 0.1352], ["F", "4c", 0, 0.5, 0], ["F", "4e", 0, 0, 0.0675], ["F", "4e", 0, 0, 0.2005], ["F", "8g", 0, 0.5, 0.1358]], "relaxed_in": "r²SCAN+U (U = 1.7 eV on Mn)", "starting_structure": "a calculated one from the Alexandria database"}, "ground_state": {"method": "r²SCAN+U", "program": "dft", "energy_above_hull_meV_per_atom": 1}, "notes_on_the_results": {"notes": ["By their coarse meshes of k-points, the list's energies can be several meV off.", "Spins are opposed in all of the Mn1–Mn2 pairs at 4.33 Å and in all of the Mn1–Mn1 pairs at 4.34 Å. The pairs that F bridges at over 140° are Mn–F–Mn at 4.33 Å (179 to 180°), all opposed.", "This is the lowest state found from nine collinear starts. The list's distances and energies, per Mn, are from rougher runs with fewer k-points, on the structure relaxed from parallel spins. With the full k-points, and relaxed only where that promised a gain, this state lies 19.7 meV per Mn below parallel spins. Relaxing this order promised next to no gain, so its structure is the one to which the parallel start relaxed. The list leaves out further states, from −8.2 up."]}}